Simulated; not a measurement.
{"series": "A free film of cubic (fluorite, Fm-3m) CeO2 with (111) faces, 6 layers of cations thick, in a 1×2 cell, at its crystal's own lattice, bare, doped with 1 × (a dopant's neutral group) in the cell", "what_changes": "the dopant", "about": "These values are gathered from the members' own records, and the series may have further members that aren't given here. A pair of members is compared in the methods that have both. The methods disagree on it if two put it in opposite orders, each by more than any stated margin, and it's otherwise too close to tell if one is within that margin. Signs are counted likewise. A percentage is null where the mean size is within the margin. Agreement between methods doesn't show that they're right.", "quantities": [{"quantity": "the segregation energy from the middle to the top layer, in eV for each atom of the first-named dopant", "methods_and_checks": ["Single points, in VASP unless another code is named, on r²SCAN+rVV10 structures that the learned potential PET-MAD searched, at 0 K with static nuclei. One-shot HSE06 is HSE06's energy and levels on r²SCAN+rVV10's orbitals, without self-consistency. Each member is in the lowest form that was found to keep its phase and its dopants' depth, and their sites in those needn't be alike. r²SCAN+rVV10's segregation energies, against 4 estimated from annealed surfaces (Y in ZrO2 and Al2O3, Ca in MgO and Mg in Al2O3): 143% off on average (our mark is 50%), and 3 are too large in size; 4 of 4 have the right sign. This missed our marks. Their trends across dopants, and the solution energies, are unchecked. A search with twice the effort, from another seed, found a lower form, by over 0.05 eV a cell, in 3 of 35 of the dopants' depths that keep their phase. The largest gain was 1.05 eV a cell, or 70% of their mean solution energy."], "members": [{"member": "2 Gd for Ce and 1 O vacancy", "r²SCAN+rVV10": -0.096, "r²SCAN": -0.044, "PBEsol": -0.1, "LDA": -0.187, "one-shot HSE06": -0.107}, {"member": "2 La for Ce and 1 O vacancy", "r²SCAN+rVV10": -0.555, "r²SCAN": -0.517, "PBEsol": -0.512, "LDA": -0.569, "one-shot HSE06": -0.668}, {"member": "2 Y for Ce and 1 O vacancy", "r²SCAN+rVV10": -0.069, "r²SCAN": -0.013, "PBEsol": -0.071, "LDA": -0.156, "one-shot HSE06": -0.075}, {"member": "1 Hf for Ce", "r²SCAN+rVV10": 0.167, "r²SCAN": 0.149, "PBEsol": 0.174, "LDA": 0.187, "one-shot HSE06": 0.208}, {"member": "1 Zr for Ce", "r²SCAN+rVV10": 0.147, "r²SCAN": 0.136, "PBEsol": 0.162, "LDA": 0.189, "one-shot HSE06": 0.189}], "agreement": {"margin": 0.03, "all methods": {"on_each_member's_sign": {"agree": 4, "disagree": 0, "too_close_to_tell": 1}, "on_each_pair's_order": {"agree": 8, "disagree": 0, "too_close_to_tell": 2}}, "r²SCAN against r²SCAN+rVV10": {"on_each_member's_sign": {"agree": 4, "disagree": 0, "too_close_to_tell": 1}, "on_each_pair's_order": {"agree": 8, "disagree": 0, "too_close_to_tell": 2}, "mean_difference": 0.0234, "mean_absolute_difference_as_percent_of_the_mean_size": 16.9, "mean_absolute_difference_in_changes_between_members_as_percent_of_their_mean_size": 12.5}, "PBEsol against r²SCAN+rVV10": {"on_each_member's_sign": {"agree": 5, "disagree": 0}, "on_each_pair's_order": {"agree": 8, "disagree": 0, "too_close_to_tell": 2}, "mean_difference": 0.0118, "mean_absolute_difference_as_percent_of_the_mean_size": 6.9, "mean_absolute_difference_in_changes_between_members_as_percent_of_their_mean_size": 6.6}, "LDA against r²SCAN+rVV10": {"on_each_member's_sign": {"agree": 5, "disagree": 0}, "on_each_pair's_order": {"agree": 8, "disagree": 0, "too_close_to_tell": 2}, "mean_difference": -0.026, "mean_absolute_difference_as_percent_of_the_mean_size": 24.6, "mean_absolute_difference_in_changes_between_members_as_percent_of_their_mean_size": 22.1}, "one-shot HSE06 against r²SCAN+rVV10": {"on_each_member's_sign": {"agree": 5, "disagree": 0}, "on_each_pair's_order": {"agree": 8, "disagree": 0, "too_close_to_tell": 2}, "mean_difference": -0.0094, "mean_absolute_difference_as_percent_of_the_mean_size": 20.6, "mean_absolute_difference_in_changes_between_members_as_percent_of_their_mean_size": 21.5}}}, {"quantity": "the segregation energy from the middle to the second layer, in eV for each atom of the first-named dopant", "methods_and_checks": ["Single points, in VASP unless another code is named, on r²SCAN+rVV10 structures that the learned potential PET-MAD searched, at 0 K with static nuclei. One-shot HSE06 is HSE06's energy and levels on r²SCAN+rVV10's orbitals, without self-consistency. Each member is in the lowest form that was found to keep its phase and its dopants' depth, and their sites in those needn't be alike. r²SCAN+rVV10's segregation energies, against 4 estimated from annealed surfaces (Y in ZrO2 and Al2O3, Ca in MgO and Mg in Al2O3): 143% off on average (our mark is 50%), and 3 are too large in size; 4 of 4 have the right sign. This missed our marks. Their trends across dopants, and the solution energies, are unchecked. A search with twice the effort, from another seed, found a lower form, by over 0.05 eV a cell, in 3 of 35 of the dopants' depths that keep their phase. The largest gain was 1.05 eV a cell, or 70% of their mean solution energy."], "members": [{"member": "2 Gd for Ce and 1 O vacancy", "r²SCAN+rVV10": -0.159, "r²SCAN": -0.146, "PBEsol": -0.157, "LDA": -0.179, "one-shot HSE06": -0.236}, {"member": "2 La for Ce and 1 O vacancy", "r²SCAN+rVV10": -0.196, "r²SCAN": -0.179, "PBEsol": -0.187, "LDA": -0.215, "one-shot HSE06": -0.25}, {"member": "2 Y for Ce and 1 O vacancy", "r²SCAN+rVV10": -0.12, "r²SCAN": -0.107, "PBEsol": -0.115, "LDA": -0.135, "one-shot HSE06": -0.221}, {"member": "1 Hf for Ce", "r²SCAN+rVV10": -0.036, "r²SCAN": -0.04, "PBEsol": -0.03, "LDA": -0.026, "one-shot HSE06": -0.046}, {"member": "1 Zr for Ce", "r²SCAN+rVV10": -0.031, "r²SCAN": -0.036, "PBEsol": -0.023, "LDA": -0.016, "one-shot HSE06": -0.039}], "agreement": {"margin": 0.03, "all methods": {"on_each_member's_sign": {"agree": 3, "disagree": 0, "too_close_to_tell": 2}, "on_each_pair's_order": {"agree": 6, "disagree": 0, "too_close_to_tell": 4}}, "r²SCAN against r²SCAN+rVV10": {"on_each_member's_sign": {"agree": 5, "disagree": 0}, "on_each_pair's_order": {"agree": 9, "disagree": 0, "too_close_to_tell": 1}, "mean_difference": 0.0068, "mean_absolute_difference_as_percent_of_the_mean_size": 9.6, "mean_absolute_difference_in_changes_between_members_as_percent_of_their_mean_size": 13.5}, "PBEsol against r²SCAN+rVV10": {"on_each_member's_sign": {"agree": 3, "disagree": 0, "too_close_to_tell": 2}, "on_each_pair's_order": {"agree": 8, "disagree": 0, "too_close_to_tell": 2}, "mean_difference": 0.006, "mean_absolute_difference_as_percent_of_the_mean_size": 5.5, "mean_absolute_difference_in_changes_between_members_as_percent_of_their_mean_size": 3.8}, "LDA against r²SCAN+rVV10": {"on_each_member's_sign": {"agree": 3, "disagree": 0, "too_close_to_tell": 2}, "on_each_pair's_order": {"agree": 9, "disagree": 0, "too_close_to_tell": 1}, "mean_difference": -0.0058, "mean_absolute_difference_as_percent_of_the_mean_size": 14.6, "mean_absolute_difference_in_changes_between_members_as_percent_of_their_mean_size": 21.9}, "one-shot HSE06 against r²SCAN+rVV10": {"on_each_member's_sign": {"agree": 5, "disagree": 0}, "on_each_pair's_order": {"agree": 6, "disagree": 0, "too_close_to_tell": 4}, "mean_difference": -0.05, "mean_absolute_difference_as_percent_of_the_mean_size": 46.1, "mean_absolute_difference_in_changes_between_members_as_percent_of_their_mean_size": 55.8}}}, {"quantity": "the segregation energy from the second to the top layer, in eV for each atom of the first-named dopant", "methods_and_checks": ["Single points, in VASP unless another code is named, on r²SCAN+rVV10 structures that the learned potential PET-MAD searched, at 0 K with static nuclei. One-shot HSE06 is HSE06's energy and levels on r²SCAN+rVV10's orbitals, without self-consistency. Each member is in the lowest form that was found to keep its phase and its dopants' depth, and their sites in those needn't be alike. r²SCAN+rVV10's segregation energies, against 4 estimated from annealed surfaces (Y in ZrO2 and Al2O3, Ca in MgO and Mg in Al2O3): 143% off on average (our mark is 50%), and 3 are too large in size; 4 of 4 have the right sign. This missed our marks. Their trends across dopants, and the solution energies, are unchecked. A search with twice the effort, from another seed, found a lower form, by over 0.05 eV a cell, in 3 of 35 of the dopants' depths that keep their phase. The largest gain was 1.05 eV a cell, or 70% of their mean solution energy."], "members": [{"member": "2 Gd for Ce and 1 O vacancy", "r²SCAN+rVV10": 0.064, "r²SCAN": 0.102, "PBEsol": 0.057, "LDA": -0.008, "one-shot HSE06": 0.129}, {"member": "2 La for Ce and 1 O vacancy", "r²SCAN+rVV10": -0.359, "r²SCAN": -0.339, "PBEsol": -0.325, "LDA": -0.355, "one-shot HSE06": -0.418}, {"member": "2 Y for Ce and 1 O vacancy", "r²SCAN+rVV10": 0.051, "r²SCAN": 0.094, "PBEsol": 0.044, "LDA": -0.021, "one-shot HSE06": 0.146}, {"member": "1 Hf for Ce", "r²SCAN+rVV10": 0.204, "r²SCAN": 0.189, "PBEsol": 0.204, "LDA": 0.214, "one-shot HSE06": 0.254}, {"member": "1 Zr for Ce", "r²SCAN+rVV10": 0.179, "r²SCAN": 0.172, "PBEsol": 0.186, "LDA": 0.206, "one-shot HSE06": 0.227}], "agreement": {"margin": 0.03, "all methods": {"on_each_member's_sign": {"agree": 3, "disagree": 0, "too_close_to_tell": 2}, "on_each_pair's_order": {"agree": 8, "disagree": 0, "too_close_to_tell": 2}}, "r²SCAN against r²SCAN+rVV10": {"on_each_member's_sign": {"agree": 5, "disagree": 0}, "on_each_pair's_order": {"agree": 8, "disagree": 0, "too_close_to_tell": 2}, "mean_difference": 0.0158, "mean_absolute_difference_as_percent_of_the_mean_size": 14.4, "mean_absolute_difference_in_changes_between_members_as_percent_of_their_mean_size": 12.8}, "PBEsol against r²SCAN+rVV10": {"on_each_member's_sign": {"agree": 5, "disagree": 0}, "on_each_pair's_order": {"agree": 8, "disagree": 0, "too_close_to_tell": 2}, "mean_difference": 0.0054, "mean_absolute_difference_as_percent_of_the_mean_size": 6.4, "mean_absolute_difference_in_changes_between_members_as_percent_of_their_mean_size": 7.7}, "LDA against r²SCAN+rVV10": {"on_each_member's_sign": {"agree": 3, "disagree": 0, "too_close_to_tell": 2}, "on_each_pair's_order": {"agree": 8, "disagree": 0, "too_close_to_tell": 2}, "mean_difference": -0.0206, "mean_absolute_difference_as_percent_of_the_mean_size": 21.6, "mean_absolute_difference_in_changes_between_members_as_percent_of_their_mean_size": 22.3}, "one-shot HSE06 against r²SCAN+rVV10": {"on_each_member's_sign": {"agree": 5, "disagree": 0}, "on_each_pair's_order": {"agree": 8, "disagree": 0, "too_close_to_tell": 2}, "mean_difference": 0.0398, "mean_absolute_difference_as_percent_of_the_mean_size": 37.0, "mean_absolute_difference_in_changes_between_members_as_percent_of_their_mean_size": 25.9}}}, {"quantity": "the solution energy in the middle, against the dopants' and the host's own compounds, in eV for each atom of the first-named dopant", "methods_and_checks": ["Single points, in VASP unless another code is named, on r²SCAN+rVV10 structures that the learned potential PET-MAD searched, at 0 K with static nuclei. One-shot HSE06 is HSE06's energy and levels on r²SCAN+rVV10's orbitals, without self-consistency. Each member is in the lowest form that was found to keep its phase and its dopants' depth, and their sites in those needn't be alike. r²SCAN+rVV10's segregation energies, against 4 estimated from annealed surfaces (Y in ZrO2 and Al2O3, Ca in MgO and Mg in Al2O3): 143% off on average (our mark is 50%), and 3 are too large in size; 4 of 4 have the right sign. This missed our marks. Their trends across dopants, and the solution energies, are unchecked. A search with twice the effort, from another seed, found a lower form, by over 0.05 eV a cell, in 3 of 35 of the dopants' depths that keep their phase. The largest gain was 1.05 eV a cell, or 70% of their mean solution energy."], "members": [{"member": "2 Gd for Ce and 1 O vacancy", "r²SCAN+rVV10": 0.3, "r²SCAN": 0.28, "PBEsol": 0.288, "LDA": 0.315, "one-shot HSE06": 0.279}, {"member": "2 La for Ce and 1 O vacancy", "r²SCAN+rVV10": 0.265, "r²SCAN": 0.209, "PBEsol": 0.187, "LDA": 0.232, "one-shot HSE06": 0.109}, {"member": "2 Y for Ce and 1 O vacancy", "r²SCAN+rVV10": 0.361, "r²SCAN": 0.335, "PBEsol": 0.358, "LDA": 0.401, "one-shot HSE06": 0.347}, {"member": "1 Hf for Ce", "r²SCAN+rVV10": 0.781, "r²SCAN": 0.787, "PBEsol": 0.746, "LDA": 0.796, "one-shot HSE06": 0.808}, {"member": "1 Zr for Ce", "r²SCAN+rVV10": 0.584, "r²SCAN": 0.596, "PBEsol": 0.59, "LDA": 0.612, "one-shot HSE06": 0.657}], "agreement": {"margin": 0.03, "all methods": {"on_each_member's_sign": {"agree": 5, "disagree": 0}, "on_each_pair's_order": {"agree": 10, "disagree": 0}}, "r²SCAN against r²SCAN+rVV10": {"on_each_member's_sign": {"agree": 5, "disagree": 0}, "on_each_pair's_order": {"agree": 10, "disagree": 0}, "mean_difference": -0.0168, "mean_absolute_difference_as_percent_of_the_mean_size": 5.2, "mean_absolute_difference_in_changes_between_members_as_percent_of_their_mean_size": 12.8}, "PBEsol against r²SCAN+rVV10": {"on_each_member's_sign": {"agree": 5, "disagree": 0}, "on_each_pair's_order": {"agree": 10, "disagree": 0}, "mean_difference": -0.0244, "mean_absolute_difference_as_percent_of_the_mean_size": 5.8, "mean_absolute_difference_in_changes_between_members_as_percent_of_their_mean_size": 15.2}, "LDA against r²SCAN+rVV10": {"on_each_member's_sign": {"agree": 5, "disagree": 0}, "on_each_pair's_order": {"agree": 10, "disagree": 0}, "mean_difference": 0.013, "mean_absolute_difference_as_percent_of_the_mean_size": 5.7, "mean_absolute_difference_in_changes_between_members_as_percent_of_their_mean_size": 12.1}, "one-shot HSE06 against r²SCAN+rVV10": {"on_each_member's_sign": {"agree": 5, "disagree": 0}, "on_each_pair's_order": {"agree": 10, "disagree": 0}, "mean_difference": -0.0182, "mean_absolute_difference_as_percent_of_the_mean_size": 12.7, "mean_absolute_difference_in_changes_between_members_as_percent_of_their_mean_size": 38.4}}}, {"quantity": "the solution energy in the top layer, against the dopants' and the host's own compounds, in eV for each atom of the first-named dopant", "methods_and_checks": ["Single points, in VASP unless another code is named, on r²SCAN+rVV10 structures that the learned potential PET-MAD searched, at 0 K with static nuclei. One-shot HSE06 is HSE06's energy and levels on r²SCAN+rVV10's orbitals, without self-consistency. Each member is in the lowest form that was found to keep its phase and its dopants' depth, and their sites in those needn't be alike. r²SCAN+rVV10's segregation energies, against 4 estimated from annealed surfaces (Y in ZrO2 and Al2O3, Ca in MgO and Mg in Al2O3): 143% off on average (our mark is 50%), and 3 are too large in size; 4 of 4 have the right sign. This missed our marks. Their trends across dopants, and the solution energies, are unchecked. A search with twice the effort, from another seed, found a lower form, by over 0.05 eV a cell, in 3 of 35 of the dopants' depths that keep their phase. The largest gain was 1.05 eV a cell, or 70% of their mean solution energy."], "members": [{"member": "2 Gd for Ce and 1 O vacancy", "r²SCAN+rVV10": 0.204, "r²SCAN": 0.236, "PBEsol": 0.187, "LDA": 0.129, "one-shot HSE06": 0.172}, {"member": "2 La for Ce and 1 O vacancy", "r²SCAN+rVV10": -0.29, "r²SCAN": -0.308, "PBEsol": -0.325, "LDA": -0.337, "one-shot HSE06": -0.558}, {"member": "2 Y for Ce and 1 O vacancy", "r²SCAN+rVV10": 0.292, "r²SCAN": 0.322, "PBEsol": 0.287, "LDA": 0.245, "one-shot HSE06": 0.273}, {"member": "1 Hf for Ce", "r²SCAN+rVV10": 0.949, "r²SCAN": 0.937, "PBEsol": 0.92, "LDA": 0.983, "one-shot HSE06": 1.015}, {"member": "1 Zr for Ce", "r²SCAN+rVV10": 0.731, "r²SCAN": 0.732, "PBEsol": 0.753, "LDA": 0.801, "one-shot HSE06": 0.846}], "agreement": {"margin": 0.03, "all methods": {"on_each_member's_sign": {"agree": 5, "disagree": 0}, "on_each_pair's_order": {"agree": 10, "disagree": 0}}, "r²SCAN against r²SCAN+rVV10": {"on_each_member's_sign": {"agree": 5, "disagree": 0}, "on_each_pair's_order": {"agree": 10, "disagree": 0}, "mean_difference": 0.0066, "mean_absolute_difference_as_percent_of_the_mean_size": 3.8, "mean_absolute_difference_in_changes_between_members_as_percent_of_their_mean_size": 4.7}, "PBEsol against r²SCAN+rVV10": {"on_each_member's_sign": {"agree": 5, "disagree": 0}, "on_each_pair's_order": {"agree": 10, "disagree": 0}, "mean_difference": -0.0128, "mean_absolute_difference_as_percent_of_the_mean_size": 4.4, "mean_absolute_difference_in_changes_between_members_as_percent_of_their_mean_size": 4.6}, "LDA against r²SCAN+rVV10": {"on_each_member's_sign": {"agree": 5, "disagree": 0}, "on_each_pair's_order": {"agree": 10, "disagree": 0}, "mean_difference": -0.013, "mean_absolute_difference_as_percent_of_the_mean_size": 11.1, "mean_absolute_difference_in_changes_between_members_as_percent_of_their_mean_size": 12.3}, "one-shot HSE06 against r²SCAN+rVV10": {"on_each_member's_sign": {"agree": 5, "disagree": 0}, "on_each_pair's_order": {"agree": 10, "disagree": 0}, "mean_difference": -0.0276, "mean_absolute_difference_as_percent_of_the_mean_size": 20.3, "mean_absolute_difference_in_changes_between_members_as_percent_of_their_mean_size": 28.8}}}, {"quantity": "the change in the top's vacuum level over the bottom's, with the dopants in the top layer, in eV", "methods_and_checks": ["Single points, in VASP unless another code is named, on r²SCAN+rVV10 structures that the learned potential PET-MAD searched, at 0 K with static nuclei. One-shot HSE06 is HSE06's energy and levels on r²SCAN+rVV10's orbitals, without self-consistency. Each member is in the lowest form that was found to keep its phase and its dopants' depth, and their sites in those needn't be alike. It hasn't been checked against measurements. A search with twice the effort, from another seed, found a lower form, by over 0.05 eV a cell, in 3 of 35 of the dopants' depths that keep their phase. The largest gain was 1.05 eV a cell, or 70% of their mean solution energy. A doped film often has several nearly tied forms, and which is lowest can change the vacuum's step by 1 eV, or as much as its whole size."], "members": [{"member": "2 Gd for Ce and 1 O vacancy", "r²SCAN+rVV10": -0.31, "r²SCAN": -0.31, "PBEsol": -0.3, "LDA": -0.3}, {"member": "2 La for Ce and 1 O vacancy", "r²SCAN+rVV10": -0.2, "r²SCAN": -0.19, "PBEsol": -0.19, "LDA": -0.19}, {"member": "2 Y for Ce and 1 O vacancy", "r²SCAN+rVV10": -0.31, "r²SCAN": -0.31, "PBEsol": -0.3, "LDA": -0.3}, {"member": "1 Hf for Ce", "r²SCAN+rVV10": 0.03, "r²SCAN": 0.03, "PBEsol": 0.03, "LDA": 0.03}, {"member": "1 Zr for Ce", "r²SCAN+rVV10": 0.03, "r²SCAN": 0.03, "PBEsol": 0.02, "LDA": 0.02}], "agreement": {"margin": 0.05, "all methods": {"on_each_member's_sign": {"agree": 3, "disagree": 0, "too_close_to_tell": 2}, "on_each_pair's_order": {"agree": 8, "disagree": 0, "too_close_to_tell": 2}}, "r²SCAN against r²SCAN+rVV10": {"on_each_member's_sign": {"agree": 3, "disagree": 0, "too_close_to_tell": 2}, "on_each_pair's_order": {"agree": 8, "disagree": 0, "too_close_to_tell": 2}, "mean_difference": 0.002, "mean_absolute_difference_as_percent_of_the_mean_size": 1.1, "mean_absolute_difference_in_changes_between_members_as_percent_of_their_mean_size": 2.0}, "PBEsol against r²SCAN+rVV10": {"on_each_member's_sign": {"agree": 3, "disagree": 0, "too_close_to_tell": 2}, "on_each_pair's_order": {"agree": 8, "disagree": 0, "too_close_to_tell": 2}, "mean_difference": 0.004, "mean_absolute_difference_as_percent_of_the_mean_size": 4.5, "mean_absolute_difference_in_changes_between_members_as_percent_of_their_mean_size": 4.9}, "LDA against r²SCAN+rVV10": {"on_each_member's_sign": {"agree": 3, "disagree": 0, "too_close_to_tell": 2}, "on_each_pair's_order": {"agree": 8, "disagree": 0, "too_close_to_tell": 2}, "mean_difference": 0.004, "mean_absolute_difference_as_percent_of_the_mean_size": 4.5, "mean_absolute_difference_in_changes_between_members_as_percent_of_their_mean_size": 4.9}}}]}